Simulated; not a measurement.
{"material": "amorphous Ni₆₄Ir₁₈P₁₈", "nominal_atomic_percent": {"Ir": 18.0, "Ni": 64.0, "P": 18.0}, "how_its_cells_were_made": "The learned potential PET-MAD-S 1.6 cooled 6 melts of about 100 atoms (starting temperature 1700 to 1900 K) at 19 to 21 K/ps, with its pressure corrected to DFT's, to 45% of their starting temperature, and then to 300 K in a few ps. VASP, in r²SCAN at one k-point, without spin, then relaxed each glass's atoms and volume at 0 K. So fast a quench leaves more disorder than a real glass has, and the composition may really crystallise or unmix.", "cell": "Number 3 of 6. One cell's values scatter about the glass's.", "atoms_in_the_cell": {"Ir": 18, "Ni": 64, "P": 18}, "structure": {"method": "A learned potential's quench, relaxed in r²SCAN by VASP.", "cubic_cell_side_angstrom": 10.513, "positions_angstrom": {"Ir": [[0.36, 0.08, 6.58], [9.26, 8.13, 2.74], [8.69, 10.1, 0.62], [6.29, 3.9, 1.5], [3.34, 5.24, 9.47], [1.13, 4.05, 8.31], [1.46, 7.26, 9.45], [7.09, 9.75, 6.3], [7.83, 4.04, 8.27], [0.79, 7.12, 5.13], [8.28, 5.74, 2.36], [7.53, 7.6, 0.6], [1.51, 3.42, 3.92], [7.49, 6.85, 8.48], [9.54, 3.78, 1.25], [5.64, 7.2, 6.18], [10.09, 1.51, 10.07], [0.84, 9.75, 9.08]], "Ni": [[9.96, 6.65, 0.71], [10.02, 1.99, 4.79], [5.79, 0.83, 10.02], [9.38, 8.78, 5.27], [5.46, 5.4, 7.93], [3.58, 3.53, 0.77], [3.93, 0.11, 4.21], [2.87, 0.67, 6.38], [9.8, 5.85, 8.81], [3.42, 9.92, 8.67], [1.78, 6.98, 1.54], [9.92, 4.69, 6.47], [6.31, 10.03, 3.63], [5.49, 3.42, 9.54], [5.02, 8.05, 1.32], [0.23, 5.52, 2.92], [0.45, 8.97, 1.01], [2.55, 5.93, 3.69], [1.41, 2.57, 6.32], [5.64, 6.06, 10.22], [7.94, 5.17, 10.43], [9.04, 10.4, 8.35], [1.9, 9.42, 4.85], [9.39, 8.27, 9.57], [7.15, 7.76, 4.18], [7.69, 2.46, 10.3], [7.34, 5.41, 6.29], [4.3, 9.35, 6.44], [9.0, 6.26, 4.71], [2.0, 10.44, 2.49], [4.53, 5.07, 5.51], [1.98, 8.63, 7.12], [5.06, 7.96, 8.53], [9.71, 2.31, 7.63], [7.71, 1.17, 4.44], [5.82, 3.3, 7.0], [1.2, 2.51, 1.41], [3.33, 6.58, 7.42], [7.05, 9.28, 9.14], [3.71, 2.7, 5.2], [6.58, 5.08, 4.04], [4.25, 4.12, 3.21], [3.25, 1.94, 2.65], [4.64, 10.43, 1.79], [1.13, 4.93, 0.25], [10.13, 7.95, 7.38], [2.02, 4.97, 5.89], [3.25, 7.45, 5.31], [5.5, 1.86, 3.45], [9.5, 1.52, 2.22], [8.03, 3.12, 5.87], [3.32, 1.15, 10.51], [3.28, 8.43, 2.94], [7.16, 1.47, 7.93], [3.91, 5.86, 1.43], [10.46, 10.32, 3.77], [2.85, 9.17, 0.51], [4.38, 1.65, 8.04], [1.71, 1.46, 8.46], [7.02, 1.13, 1.75], [4.86, 6.66, 3.61], [3.54, 3.84, 7.34], [8.07, 3.26, 3.32], [5.44, 1.14, 5.86]], "P": [[3.73, 7.44, 10.14], [3.06, 2.93, 9.25], [9.73, 3.73, 9.52], [6.07, 6.18, 1.93], [2.18, 4.58, 2.08], [8.04, 7.54, 6.36], [1.35, 0.44, 0.5], [4.94, 8.65, 4.43], [8.72, 0.86, 6.32], [9.75, 4.15, 4.37], [5.03, 2.02, 1.26], [5.52, 10.31, 7.99], [1.06, 6.26, 7.37], [5.92, 3.28, 4.93], [1.73, 1.14, 4.47], [8.42, 10.24, 2.97], [1.05, 8.32, 3.11], [6.41, 9.64, 0.72]]}}, "density": {"method": "The volume that VASP's r²SCAN gave after the learned potential's quench.", "known_error": "Against 31 measured amorphous metals it was 3% high on average, and its root-mean-square error in a change was 9%.", "g_per_cm3": 11.1}, "resistivity": {"method": "Calculated by the Kubo–Greenwood formula, in r²SCAN without spin, by our plane-wave PAW DFT code, at 500 eV on a shifted 3×3×3 mesh. The formula's delta function is broadened to a half-width of 0.1 eV at 1/e of its height. The conductivity is averaged over the axes. The structure is VASP's relaxed one, with no thermal motion, so the temperature enters only by the Fermi function. Spin–orbit coupling, localisation beyond the cell, and a real sample's impurities, voids and surfaces are left out.", "known_error": "It narrowly missed our bar on 93 measured amorphous metals with under 40% of Mn, Fe and Co. It was about 10% low on average, and the root-mean-square error of the logarithm was 26% (32% among films), against 53% for one constant. By a split made afterwards, the 71 that are based on transition metals give 21% against 28%, with 83% of clearly different pairs in the right order, where our bar is 85%. All ten that measure over 300 µΩ cm came out at 0.4 to 0.7 of that. Only one of the 93 held nitrogen, and none was a boride or phosphide of an early transition metal.", "at_300_k_microohm_cm": 119.0, "at_other_broadenings_microohm_cm": {"0.05 eV": 116.0, "0.2 eV": 121.0, "0.4 eV": 122.0}, "notes_on_the_results": {"cautions": ["Among the checked alloys that were calculated at 100 to 200 µΩ cm, one constant did as well as this method (22%), so a small difference from another such alloy may not be real."]}}, "density_of_states": {"method": "Our sums over the same levels, in r²SCAN without spin, by our plane-wave PAW DFT code, each broadened by exp(−x²/s²) with s = 0.15 eV, and counting both spins.", "known_error": "It wasn't checked against measurements. A measured Sommerfeld coefficient is larger than the bare one, by the electrons' coupling to vibrations and spins.", "at_the_fermi_level_per_ev_and_atom": 0.95}, "run_times": ["r²SCAN ground state and Kubo–Greenwood sums in our DFT code (100 atoms): 196 s on 16 vCPUs (AMD EPYC)."]}